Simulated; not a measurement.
{"formula": "Cr4Mn", "space_group": "C2/m", "property": "relaxed structure and formation energy", "method": {"name": "r²SCAN", "program": "dft", "known_error": "On magnetic metals in our tests, it missed measured formation enthalpies by 0.08 eV per atom and volumes by 2% on average. Its competing phases and elements may have used any of our builds. Put on one zero, their energies agreed within 0.13 meV per atom in nine of ten, but about one magnetic run in fifty ended in another state."}, "notes": ["A learned potential took the relaxation's first steps, and DFT finished it. No distortion of lower symmetry was looked for, except any that an order of spins or orbitals brings, so the crystal may be unstable against one.", "The hull is built from a list of measured and predicted phases of these elements, in the same method. Most of those were relaxed by a learned potential and then loosely by DFT, which in a few left the potential's cell as it was.", "In our tests the cohesive energies of 22 transition metals missed by 0.4 eV per atom on average, and a compound carries its elements' errors in proportion.", "The states at the Fermi level are averaged over about 0.1 eV.", "A label such as Cr1 counts that element's sites, in the structure's order.", "The formation energy is relative to antiferromagnetic bcc Cr and antiferromagnetic δ-Mn (lower in r²SCAN than its usual form).", "r²SCAN puts the magnetic metals Cr, Fe and Co too low in energy beside many of their compounds, so one that has been made can seem unstable, most of all where that element is among its competing phases. In our tests, the formation energies of CoSb, Co₂P, Zr₂Co, HfCo₂, FeGe, FeSi and Cr₃Si lay about 0.1 to 0.2 eV per atom above measured ones, but those of Pt's alloys with Cr or Fe (CrPt₃, FePt, FePt₃ and Fe₃Pt) lay about as far below.", "r²SCAN can give a metal moments that are too large, or that the real one lacks, and can choose the wrong order.", "r²SCAN's large moments on Cr made several metals' volumes over 5% too large in our tests."], "structure": {"cell": {"a": 12.408, "b": 4.207, "c": 2.599, "beta": 96.67}, "sites": [["Cr", "4i", 0.2012, 0, 0.8061], ["Cr", "4i", 0.3998, 0, 0.5948], ["Mn", "2a", 0, 0, 0]], "relaxed_in": "r²SCAN", "before_relaxation": {"source": "a calculated one from the Alexandria database", "space_group": "C2/m", "cell": {"a": 11.67, "b": 4, "c": 2.471, "beta": 98.08}, "sites": [["Cr", "4i", 0.1998, 0, 0.7992], ["Cr", "4i", 0.4006, 0, 0.5901], ["Mn", "2a", 0, 0, 0]]}}, "values": {"formation_energy_eV_per_atom": 0.048, "energy_above_hull_meV_per_atom": 48, "cohesive_energy_eV_per_atom": 3.39, "band_gap_eV": 0.0, "states_at_fermi_level_per_eV_per_atom": 0.76, "unenhanced_sommerfeld_coefficient_mJ_per_K2_per_mol_of_atoms": 1.79, "density_g_per_cm3": 6.48, "volume_Å3_per_atom": 13.48, "magnetic_order": "antiferromagnetic", "kind_of_order_is_decided_in_this_method": true, "net_moment_μB_per_formula_unit": 0.0, "dimensions_of_bonding": 3, "is_polar": false, "nearest_neighbours_Å": {"Cr–Cr": 2.57, "Mn–Mn": 2.6}, "neighbours": {"Cr1": "12 Cr (7 at 2.57 to 2.60 and 5 at 2.98 to 3.02 Å) and 2 Mn at 2.60 and 3.07 Å", "Cr2": "10 Cr (6 at 2.59 to 2.60 and 4 at 2.98 to 3.07 Å) and 4 Mn (2 at 2.60 and 2 at 2.97 Å)", "Mn": "2 Mn at 2.60 Å and 12 Cr (6 at 2.60, 4 at 2.97 and 2 at 3.07 Å)"}, "lowest_mixture_of_other_formulas": [{"formula": "Cr", "share_of_atoms": 0.8}, {"formula": "Mn", "share_of_atoms": 0.2}], "energy_above_that_mixture_meV_per_atom": 48}, "notes_on_the_results": {"notes": ["Another structure of this formula, one from Alexandria in space group I4/m, lies 13 meV per atom below the crystal. That structure has a formation energy of 0.035 eV per atom and 13.4 Å³ per atom, and is listed with 5 atoms in its primitive cell. On its own mesh of k-points, that structure's gap is zero in r²SCAN."]}, "run_times": {"relaxation_and_ground_state": ["The learned potential PET-OMat, first guess at the structure, which DFT may not use (5 atoms): 7 s on 4 vCPUs (Intel Xeon).", "r²SCAN single point, 28 runs (5 atoms): from 9 s (160 k-points, spin-polarised) to 63 s (720 k-points, spin-polarised, light settings) on 4 vCPUs (AMD EPYC), summing to 11 min.", "r²SCAN single point, 26 runs (spin-polarised): from 5 s (10 atoms, 400 k-points, light settings) to 22 s (10 atoms, 432 k-points, light settings) on 16 vCPUs, summing to 5.3 min.", "r²SCAN relaxation, 6 runs (spin-polarised): from 12 s (5 atoms, 768 k-points, 6 steps) to 39 s (10 atoms, 360 k-points, 11 steps) on 16 vCPUs (AMD EPYC), summing to 2.1 min.", "r²SCAN single point (5 atoms, 144 k-points, spin-polarised): 47 s on 4 vCPUs (AMD EPYC).", "r²SCAN single point with band energies (10 atoms, 768 k-points, bands at 432 k-points, spin-polarised): 38 s on 16 vCPUs (AMD EPYC).", "Together these used 2.9 vCPU-hours."]}}